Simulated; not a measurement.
{"fragment": "CH3CHO", "formula": "C2H4O", "face": "Co(0001)", "about": "Part of a network of reactions for the thermal atomic layer deposition of Co on itself. The slab was cut from the crystal at rev-vdW-DF2's lattice (a = 2.478, c = 4.003 Å), and is 6.0 Å thick, with its lowest 50% of atoms held. It's a magnet in rev-vdW-DF2, with up to 1.7 μB on an atom, and the learned potentials that proposed its structures take no spin. In rev-vdW-DF2's tests of this slab with Cl, CO and an adatom, a finer k-mesh than the energies' moved an energy of adsorption by up to 0.02 eV (1.2%), a wider cell (where the site was the same) by 0.01 eV (0.7%), and more held layers by 0.02 eV (0.9%), where the percentages are of those energies' mean size. r²SCAN+rVV10 makes the clean slab a stronger magnet than rev-vdW-DF2 does (1.80 μB an atom against 1.67), and can stand apart on it: counted from CH₄ and H₂, it puts a C atom 0.67 eV higher, against at most 0.13 on the pure metals without spin.", "method": "Plane-wave PAW DFT. rev-vdW-DF2 made the structures and vibrations, from starts that learned potentials proposed, and r²SCAN+rVV10, optB88-vdW and RPBE are single points on those structures. optB88-vdW is close kin to rev-vdW-DF2, so their agreement shows little, and RPBE has no dispersion, so it binds large fragments too weakly. A star marks what is adsorbed. Each fragment is alone in its cell on a clean face, where a film that grows is crowded and rough. Energies are electronic, with no zero-point energy unless they say so. The slab is Co64, with its lowest 32 atoms held, in a cell of 0.85 nm² by 22.5 Å, with a dipole correction. Its k-mesh is 2×2 shifted for structures and 3×3 shifted for energies, which are extrapolated from a Gaussian smearing of 0.2 eV. Each energy had a search for lower electronic states. rev-vdW-DF2's also tested for a magnet, and the other methods have spin only where it found one. Free molecules and solids were relaxed in rev-vdW-DF2 too, in cells and meshes of their own, and each method has one cutoff for them and the slab. Atoms count as bonded within 1.22 times the sum of their covalent radii plus 0.1 Å, and hollows of different stacking aren't told apart. Wavenumbers are with the slab held still, so by the reduced mass the stretch of a bond to one of its atoms is too low, by up to about half where that atom is much the lighter.", "search": "The learned potential PET-MAD relaxed 112 starts, which were made by docking it at random sites. It then tried 64 changes to the lowest. Another learned potential relaxed 144 more starts. DFT relaxed 5 of the proposed structures.", "known_errors": ["Against 9 binding energies of H, O and small molecules on Ru, Rh and Ir, derived from measurements, the mean absolute error was 0.33 eV (29% of the mean size) in rev-vdW-DF2, 0.49 (43%) in r²SCAN+rVV10, 0.33 (29%) in optB88-vdW and 0.29 (25%) in RPBE. In rev-vdW-DF2, all of them were too strong. RPBE's error is mostly that of NH₃ and two alkanes, which it binds too weakly or not at all. In rev-vdW-DF2, 7 differences between them of over 0.2 eV (0.61 on average) were 25% off, and 100% had the right sign. So rev-vdW-DF2 missed our pass mark (0.2 eV and 25%, with differences under 50% off and 85% right in sign). Trends between faces are barely tested. No measured case had a halogen, a precursor or a large ligand, or was on Mo or a compound.", "A random 75 early fragments were searched again, about three times as hard and from another seed. In rev-vdW-DF2 that found a state over 0.1 eV lower (3% of a mean formation energy) in 6 of them, by at most 0.8 eV. The larger ones among them had had about 50 to 65 starts on PET-MAD, where later ones have 112."], "first_starts_that_became_something_else_on_PET-MAD": {"CH3CO* + H*": 12}, "adsorption_energy_eV": {"reaction": "CH3CHO(g) → CH3CHO*", "rev-vdW-DF2": -0.97, "r²SCAN+rVV10": -1.27, "optB88-vdW": -0.97, "RPBE": 0.06, "range": "1.33 eV, 163% of their mean size (0.30 eV without RPBE)", "signs": "differ, but only by RPBE's"}, "formation_energy_eV": {"reaction": "2 CH4(g) + H2O(g) → CH3CHO* + 3 H2(g)", "rev-vdW-DF2": 1.58, "r²SCAN+rVV10": 1.6, "optB88-vdW": 1.52, "RPBE": 2.76, "range": "1.24 eV, 66% of their mean size (0.08 eV without RPBE)", "signs": "agree"}, "desorption": {"about": "Whole, by detailed balance with an ideal gas, assuming that every collision sticks with no barrier, on 15 sites a nm². It may react sooner. The adsorbate's atoms vibrate harmonically on a rigid slab, with imaginary modes and those under 50 cm⁻¹ raised to that, which understates the entropy of what is loosely bound.", "°C": [200, 300, 400], "rev-vdW-DF2_zero_point_change_on_adsorbing_eV": 0.04, "free_energy_of_adsorption_at_10_Pa_eV": {"rev-vdW-DF2": [0.37, 0.64, 0.91], "r²SCAN+rVV10": [0.07, 0.34, 0.6], "optB88-vdW": [0.37, 0.64, 0.9]}, "log10_rate_constant_per_s": {"rev-vdW-DF2": [8.0, 9.7, 10.8], "r²SCAN+rVV10": [4.8, 7.0, 8.5], "optB88-vdW": [8.0, 9.6, 10.8], "range": [3.2, 2.7, 2.3]}, "unbound_at_this_structure_or_too_weakly_bound_for_a_rate_in": ["RPBE"]}, "in_rev-vdW-DF2": {"bonded": "C to 1 Co; O to 3 Co", "bonds_to_the_slab_Å": {"C5–Co(s)": [1.99], "O7–Co(s)": [2.01, 2.02, 2.08]}, "own_bonds_Å": {"C1–H2": 1.1, "C1–H3": 1.1, "C1–H4": 1.11, "C1–C5": 1.5, "C5–H6": 1.1, "C5–O7": 1.38}, "bader_charge_e": -0.54, "bader_charges_e": {"C1": 0.02, "H2": 0.01, "H3": 0.03, "H4": 0.02, "C5": 0.4, "H6": 0.04, "O7": -1.06}, "work_function_eV": {"clean": 5.21, "with_it": 4.53}, "d_band_centre_of_the_bonded_atoms_when_clean_eV": -1.39, "moment_of_the_cell_μB": {"clean": 106.89, "with_it": 106.4}, "largest_move_of_a_slab_atom_Å": 0.12, "wavenumbers_cm-1": "77 117 184 210 235 304 384 485 777 874 995 1081 1122 1317 1347 1398 1416 2891 2940 2970 3017", "poses_and_their_eV_above_it_on_the_structures_mesh": [["C to 1 Co; O to 3 Co", 0.0], ["C to 2 Co; H to 1 Co; O to 2 Co", 0.02], ["C to 1 Co; O to 3 Co", 0.04], ["C to 1 Co; O to 3 Co", 0.05]], "structure_Å": "C1 0.00 0.00 2.94; H2 0.96 -0.26 2.45; H3 0.00 1.07 3.17; H4 -0.06 -0.56 3.89; C5 -1.17 -0.34 2.07; H6 -2.16 -0.10 2.49; O7 -1.15 -1.59 1.47; Co(s) -1.14 0.00 0.11; Co(s) -2.44 -2.23 0.06; Co(s) 0.15 -2.23 0.06"}, "run_times": ["a search for a fragment's poses with the learned potential PET-MAD (71 atoms): 538 s on 16 vCPUs (Intel Xeon).", "relaxations with a learned potential, and not DFT (71 atoms): 18 s on one shared H100.", "rev-vdW-DF2 relaxation of a slab, 6 runs (64 to 71 atoms): 82 to 724 s each on 16 vCPUs (AMD EPYC, Intel Xeon).", "rev-vdW-DF2 single point on a slab, with a search for lower electronic states, 4 runs (64 to 71 atoms): 138 to 456 s each on 16 vCPUs (AMD EPYC, Intel Xeon).", "r²SCAN+rVV10 single point on a slab, with a search for lower electronic states, 2 runs (64 to 71 atoms): 241 to 271 s each on 16 vCPUs (AMD EPYC).", "optB88-vdW single point on a slab, with a search for lower electronic states, 2 runs (64 to 71 atoms): 266 to 277 s each on 16 vCPUs (Intel Xeon).", "RPBE single point on a slab, with a search for lower electronic states, 2 runs (64 to 71 atoms): 124 to 294 s each on 16 vCPUs (AMD EPYC, Intel Xeon).", "rev-vdW-DF2 force constants of an adsorbate by finite differences in the DFT code, 2 runs (71 atoms): 341 to 1,770 s each on 16 vCPUs (AMD EPYC, Intel Xeon)."]}